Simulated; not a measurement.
{"formula": "YAg", "space_group": "Pm-3m", "property": "relaxed structure and ground state", "method": {"name": "RPBE", "program": "dft", "in_general": "The crystal is relaxed with density functional theory in a plane-wave PAW code, using RPBE, a GGA functional, with spin. DFT starts from a learned potential's guess (PET-MAD or PET-OMat) where that lies near the starting structure, and from the starting structure too where the guess goes far. A few collinear magnetic orders are tried wherever a moment survives, and the relaxation keeps the starting symmetry unless such an order lowers it. All this is at 0 K, for perfectly ordered crystals, without zero-point energy, spin–orbit coupling, a Hubbard U or long-range dispersion forces."}, "structure": {"cell": {"a": 3.688}, "sites": [["Y", "1a", 0, 0, 0], ["Ag", "1b", 0.5, 0.5, 0.5]], "relaxed_in": "RPBE", "starting_structure": "a measured one from the Crystallography Open Database", "before_relaxation": {"space_group": "Pm-3m", "cell": {"a": 3.61}, "sites": [["Y", "1a", 0, 0, 0], ["Ag", "1b", 0.5, 0.5, 0.5]]}}, "values": {"volume_Å3_per_atom": 25.07, "density_g_per_cm3": 6.52, "formation_energy_eV_per_atom": -0.336, "band_gap_eV": 0.0, "magnetic_order": "none"}, "measured": ["Measured at an unlisted temperature: a = 3.610 Å (IMD special report series 10, 303, 1964; COD 1509564). The relaxed volume is 6.6% larger."], "notes_on_the_results": {"notes": ["Relaxed YAg: space group Pm-3m, 2 atoms in the primitive cell, 25.07 Å³ per atom, 6.52 g/cm³", "Neighbours: Y has 8 Ag at 3.19 Å and 6 Y at 3.69 Å. Ag has 8 Y at 3.19 Å and 6 Ag at 3.69 Å.", "Formation energy: −0.336 eV per atom, from hcp Y (space group P6_3/mmc) and fcc Ag (space group Fm-3m).", "Magnetism: no moments. No lower state came from starting with parallel or opposed spins.", "Band gap (RPBE): none, so it is a metal. The density of states at the Fermi level, averaged over about 0.1 eV, is 0.62 per eV per atom."]}, "run_times": {"this_calculation": ["RPBE single point, 8 runs: from 1 s (2 atoms, 1,024 k-points, light settings) to 7 s (4 atoms, 512 k-points, spin-polarised, light settings) on 4 vCPUs, summing to 24 s.", "RPBE relaxation, 2 runs (2 atoms): 4 s (2,048 k-points, 5 steps) and 11 s (4,394 k-points, 4 steps) on 4 vCPUs.", "RPBE single point with band energies (2 atoms, 864 k-points, bands at 176 k-points): 2 s on 4 vCPUs (AMD EPYC).", "Together these used 2.7 vCPU-minutes."]}}